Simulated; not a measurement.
{"series": "Co in the voids of amorphous alloys that are about half Co", "what_changes": "the other metal", "about": "These values are gathered from the members' own records, and the series may have further members that aren't given here. A pair of members is compared in the methods that have both. The methods disagree on it if two put it in opposite orders, each by more than any stated margin, and it's otherwise too close to tell if one is within that margin. Signs are counted likewise. A percentage is null where the mean size is within the margin. Agreement between methods doesn't show that they're right.", "quantities": [{"quantity": "the mean solution energy of an extra atom that was put into a void, against its element, in eV", "methods_and_checks": ["Plane-wave PAW DFT, on paths that a learned potential proposed, in cells of 100 to 120 atoms that learned potentials quenched. The other methods are single points on them, and PBEsol's and RPBE's are scaled to their own volumes. This missed its check. In 16 scored cases in glasses of metals alone, the main method's mean barrier was on average 48% from the measured activation energy of diffusion (Hahn et al., 1987; Dörner and Mehrer, 1991; Sharma et al., 1994; Faupel et al., 2003; Rigoni et al., 2024), and too low in all, where our mark was 20%. So these single hops' barriers and rates shouldn't be taken for those of long-range diffusion. Changes between guests in one glass were off by a mean of 0.18 eV, or 65% of their measured size, and 8 of the 8 over 0.3 eV had the right sign. Ag's mean barrier in CuZr was 32% over a doubtful measurement that we had set aside beforehand. No solution energy was checked. Sites differ, so in nitrides and carbides a case's mean solution energy has a standard error of about 0.24 eV (34% of its typical size), and its mean barrier one of 0.23 eV (18%). In other hosts those are 0.16 eV (26%) and 0.18 eV (16%)."], "members": [{"member": "amorphous Co₅₀Ti₅₀"}, {"member": "amorphous Co₅₀Zr₅₀"}, {"member": "amorphous Co₅₀Ta₅₀"}, {"member": "amorphous Co₅₅W₄₅"}]}, {"quantity": "the mean barrier of the lowest single hop that was found from where it came to rest, in eV", "methods_and_checks": ["Plane-wave PAW DFT, on paths that a learned potential proposed, in cells of 100 to 120 atoms that learned potentials quenched. The other methods are single points on them, and PBEsol's and RPBE's are scaled to their own volumes. This missed its check. In 16 scored cases in glasses of metals alone, the main method's mean barrier was on average 48% from the measured activation energy of diffusion (Hahn et al., 1987; Dörner and Mehrer, 1991; Sharma et al., 1994; Faupel et al., 2003; Rigoni et al., 2024), and too low in all, where our mark was 20%. So these single hops' barriers and rates shouldn't be taken for those of long-range diffusion. Changes between guests in one glass were off by a mean of 0.18 eV, or 65% of their measured size, and 8 of the 8 over 0.3 eV had the right sign. Ag's mean barrier in CuZr was 32% over a doubtful measurement that we had set aside beforehand. No solution energy was checked. Sites differ, so in nitrides and carbides a case's mean solution energy has a standard error of about 0.24 eV (34% of its typical size), and its mean barrier one of 0.23 eV (18%). In other hosts those are 0.16 eV (26%) and 0.18 eV (16%)."], "members": [{"member": "amorphous Co₅₀Ti₅₀"}, {"member": "amorphous Co₅₀Zr₅₀"}, {"member": "amorphous Co₅₀Ta₅₀"}, {"member": "amorphous Co₅₅W₄₅"}]}, {"quantity": "the mean energy at that hop's top, against the guest's element, in eV", "methods_and_checks": ["Plane-wave PAW DFT, on paths that a learned potential proposed, in cells of 100 to 120 atoms that learned potentials quenched. The other methods are single points on them, and PBEsol's and RPBE's are scaled to their own volumes. This missed its check. In 16 scored cases in glasses of metals alone, the main method's mean barrier was on average 48% from the measured activation energy of diffusion (Hahn et al., 1987; Dörner and Mehrer, 1991; Sharma et al., 1994; Faupel et al., 2003; Rigoni et al., 2024), and too low in all, where our mark was 20%. So these single hops' barriers and rates shouldn't be taken for those of long-range diffusion. Changes between guests in one glass were off by a mean of 0.18 eV, or 65% of their measured size, and 8 of the 8 over 0.3 eV had the right sign. Ag's mean barrier in CuZr was 32% over a doubtful measurement that we had set aside beforehand. No solution energy was checked. Sites differ, so in nitrides and carbides a case's mean solution energy has a standard error of about 0.24 eV (34% of its typical size), and its mean barrier one of 0.23 eV (18%). In other hosts those are 0.16 eV (26%) and 0.18 eV (16%)."], "members": [{"member": "amorphous Co₅₀Ti₅₀"}, {"member": "amorphous Co₅₀Zr₅₀"}, {"member": "amorphous Co₅₀Ta₅₀"}, {"member": "amorphous Co₅₅W₄₅"}]}]}